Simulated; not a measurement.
{"formula": "Y2RhAuIn4", "space_group": "Amm2", "property": "Mössbauer parameters", "of": {"nucleus": "197Au"}, "method": {"name": "r²SCAN", "program": "dft", "known_error": "Those of linear gold(I) were 11 to 38% too small, and those of square-planar gold(III) up to 1.9 mm/s off, most of all where the measured one is near zero."}, "notes": ["Spin–orbit coupling is left out, which can move the gradients at and beside Au and In. In our tests it moved some heavy elements' by next to nothing, and Bi's in Bi₂Se₃ by over half.", "The line was fitted to shifts from −1.47 to +2.45 mm/s, so one outside that range may be further off."], "values": {"sites": {"Au": {"isomer_shift_mm_per_s": null, "quadrupole_splitting_mm_per_s": 1.48, "Vzz_1e21_V_per_m2": 13.6, "asymmetry": 0.41, "Vzz_axis": "along a"}}}, "structure": {"cell": {"a": 7.51, "b": 4.47, "c": 10.598}, "sites": [["Y", "2a", 0, 0, 0], ["Y", "2b", 0.5, 0, 0.1476], ["Rh", "2a", 0, 0, 0.2814], ["Au", "2b", 0.5, 0, 0.8602], ["In", "4c", 0.1949, 0, 0.7081], ["In", "4c", 0.2931, 0, 0.4341]], "relaxed_in": "r²SCAN", "starting_structure": "a calculated one from the Open Quantum Materials Database"}, "ground_state": {"method": "r²SCAN", "program": "dft", "energy_above_hull_meV_per_atom": 33, "magnetic_order": "none"}, "notes_on_the_results": {"notes": ["The parameters are for atoms at rest. Velocities are for the γ ray of 77.3 keV. The splitting has the sign of eQVzz, for the ground level's tabulated quadrupole moment Q of +547 mb (Stone, IAEA, INDC(NDS)-0833, 2021).", "At Au the isomer shift comes out as +3.97 mm/s.", "By Löwdin's projections in the DFT code, Au's d orbitals hold 9.56 electrons, and dxy + dx²−y² − (dxz + dyz)/2 − dz² is 0.00, with z along the axis of Vzz. These counts move charge from anions to cations, so they compare only between sites with like neighbours, and to about 0.03 electron. A positive imbalance makes Vzz more positive, but uneven p orbitals, which aren't counted, often outweigh it.", "The isomer shift is against a source in Pt, from the density at the nucleus by a straight line that is fitted to the measured shifts of 12 sites. It misses those by nearly a fifth of their range, so the shift isn't given as a value."]}, "run_times": {"this_property": ["r²SCAN single point with electric field gradients (8 atoms, 2,240 k-points): 86 s on 4 vCPUs (Intel Xeon).", "r²SCAN single point with electric field gradients on a coarser k-mesh as a check (8 atoms, 1,080 k-points): 49 s on 4 vCPUs (Intel Xeon).", "r²SCAN single point (8 atoms, 540 k-points): 49 s on 4 vCPUs (AMD EPYC).", "Together these used 12 vCPU-minutes."]}}